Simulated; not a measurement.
{"material": "amorphous SiO₂/largely crystalline HfO₂ with an oxide layer of 50% In and 50% Na", "family": "dipole layers between amorphous silica and largely crystalline hafnia", "design": {"dopant": "Na", "codopant": "In", "share": 50}, "added_cations_1e14_per_cm2": {"In": 3.63, "Na": 3.63}, "method": "Learned potentials made this structure. NEP89 quenched the two films, and PET-MAD relaxed them, and then, with every mass set to 25 u, melted the middle of the stack at 5000 K, held it at 3200 K for 4.5 ps, cooled it to 1400 K in 9 ps and then to 100 K, and relaxed it. r²SCAN at 500 eV (PAW, Γ point, dipole correction) then relaxed it for up to 12 steps, towards 0.12 eV/Å. Atoms tagged 0 stayed where the potentials put them, and those tagged 2 moved as one body. The undoped stacks' and crystalline oxides' values were calculated beforehand in the DFT code, with the same PAW files. A threshold shift is the vacuum step of a blank, which is the same stack with a layer of HfO₂, less this stack's.", "check_against_measurements": "This method missed its check: for six elements, differences between mean shifts were 0.32 V off, where 0.25 was allowed and predicting no change gives 0.44. That supports a large change's direction, and not its size. The other quantities are unchecked. No measured shift was compared for In. No measured shift was compared for Na.", "limits": "There is no silicon channel, gate metal or fixed charge, and the layer was put at the interface by hand. The potentials have no explicit long-range electrostatics. PET-MAD's energies favour large dipoles more than r²SCAN's do, so it probably exaggerates differences between layers. The slab's free faces can set its gap. The melt's height is fixed by an assumed volume for each oxide, which the added thickness mostly repeats.", "note": "This is one small glass. Its step scatters from glass to glass by 0.6 to 1.2 V, depending on the layer, so only the mean of many is a prediction. A state's shares are as the DFT code divides it among the atoms, and another division would give other shares.", "zero_of_the_shifts": "The blank only adds HfO₂ to HfO₂, which should shift nothing, yet its vacuum step lies 0.26 ± 0.05 V from that of the stack with no layer, for an unknown cause. So the zero of these shifts is unsure by about that much, and those from the blank were mostly more negative than the measured ones.", "threshold_shift_of_all_cells_V": {"mean": -0.918, "standard_error": 0.085, "cells": 128, "mean_from_the_stack_with_no_layer": -0.653}, "r2SCAN": {"vacuum_step_hafnia_less_silica_eV": 0.909, "slab_gap_eV": 3.215, "highest_filled_state_shares": {"O": 0.95, "Si": 0.0, "Hf": 0.04, "Na": 0.0, "In": 0.0}, "lowest_empty_state_shares": {"O": 0.63, "Si": 0.15, "Hf": 0.02, "Na": 0.05, "In": 0.14}, "threshold_shift_V": -2.26, "largest_force_left_eV_per_angstrom": 0.058, "dopants": {"In": {"effective_coordination_number": 4.82, "oxygen_bond_angstrom": 2.149, "share_of_its_oxygens_on_Si": 0.2, "share_of_its_oxygens_on_Hf": 0.8}, "Na": {"effective_coordination_number": 4.54, "oxygen_bond_angstrom": 2.428, "share_of_its_oxygens_on_Si": 0.74, "share_of_its_oxygens_on_Hf": 0.26}}, "Si_O_Si_bridges": 45, "oxygens_on_one_Si": 6, "O_O_bonds": 0}, "structure_from_the_learned_potentials": {"cell_angstrom": [10.5, 10.5, 28.0], "elements": "O O O O Si O O Si O Si O Si O O O O O Si Si O O Si Si Si O Si O O O Si O O O Si Si O O O Si O Si O O Si O Si O O Si O O O O O Si O O O O O O Si O Si Si O O O Si O O Si O O Hf O O O O O Hf O Hf Hf O O O Hf Hf O Hf Hf O O Hf Hf O O O O O O O O O Hf O O Hf Hf O O O O O O O Hf O O O Hf Hf Hf O Hf Hf O O O Hf O O O Hf O O O Hf O Hf O Hf O O O Na Na Na O O In Na O O O In In O In", "tags": "1110101011001110101010100111111101010000011100000000000110011100111100011122121222121121222221111111221212212122121121211121112222122112211121221111111111111111", "positions_angstrom": [[2.229, 5.177, 11.147], [7.847, 8.484, 9.384], [0.005, 3.565, 11.179], [5.884, 2.443, 5.307], [9.98, 2.144, 10.558], [0.564, 1.267, 5.222], [6.702, 1.965, 11.902], [8.22, 1.629, 8.108], [8.505, 6.066, 9.449], [2.843, 5.918, 9.881], [4.979, 0.571, 7.073], [3.121, 4.092, 7.49], [6.388, 9.758, 11.373], [0.46, 9.009, 9.822], [0.548, 9.608, 13.129], [8.508, 2.124, 5.068], [8.797, 9.151, 11.882], [9.2, 8.319, 5.685], [1.449, 8.341, 8.826], [8.0, 7.351, 5.079], [5.747, 1.027, 9.597], [5.835, 0.018, 8.326], [7.536, 8.661, 10.985], [1.862, 1.843, 8.585], [3.276, 1.653, 5.439], [4.203, 8.027, 8.794], [8.641, 2.153, 9.595], [3.45, 4.806, 8.876], [9.201, 5.994, 12.196], [1.417, 4.004, 11.956], [7.17, 4.5, 11.041], [1.625, 6.732, 9.23], [7.012, 6.582, 7.356], [8.053, 5.901, 11.082], [3.934, 6.487, 5.977], [2.961, 9.006, 9.09], [9.583, 1.3, 7.304], [5.411, 6.386, 5.283], [4.66, 1.943, 6.257], [0.157, 7.94, 5.035], [6.974, 6.236, 5.754], [9.77, 1.113, 11.766], [3.185, 1.926, 9.509], [6.182, 3.548, 11.956], [1.915, 0.639, 7.493], [9.534, 1.0, 5.701], [1.792, 3.168, 7.622], [2.84, 7.321, 5.118], [8.152, 7.243, 8.316], [7.395, 0.229, 7.919], [2.162, 9.77, 5.232], [4.149, 7.168, 7.419], [7.429, 4.682, 5.436], [3.195, 5.057, 6.202], [1.643, 8.293, 5.615], [4.294, 0.928, 11.684], [4.145, 6.928, 10.023], [9.048, 9.944, 5.434], [7.467, 2.858, 7.349], [7.047, 7.169, 11.392], [4.793, 3.444, 11.029], [5.858, 0.758, 11.206], [4.41, 3.12, 7.346], [1.981, 0.748, 5.848], [3.642, 2.288, 11.028], [0.666, 1.597, 9.607], [5.474, 9.0, 8.67], [2.323, 2.63, 11.856], [7.337, 3.072, 5.741], [9.196, 7.953, 7.288], [1.437, 8.235, 7.212], [9.652, 10.293, 12.735], [7.092, 2.653, 15.423], [0.524, 5.692, 19.083], [2.151, 0.418, 22.537], [0.398, 6.817, 22.961], [4.597, 5.943, 15.863], [2.154, 9.665, 20.952], [9.85, 4.36, 14.911], [5.652, 9.672, 20.949], [9.15, 0.42, 22.535], [5.651, 7.145, 21.15], [5.539, 9.773, 18.849], [5.651, 0.422, 22.533], [5.664, 8.609, 17.166], [0.534, 2.094, 15.401], [5.651, 1.895, 21.143], [5.258, 4.168, 15.308], [7.402, 8.259, 21.433], [7.402, 4.377, 22.906], [5.651, 5.672, 22.538], [0.403, 3.005, 21.435], [3.902, 4.376, 22.909], [5.492, 3.357, 17.203], [7.465, 7.401, 17.199], [1.5, 3.906, 15.378], [1.375, 10.427, 16.844], [8.957, 6.063, 17.681], [0.364, 8.41, 19.186], [9.181, 0.653, 17.051], [0.401, 4.375, 22.906], [9.152, 7.14, 21.14], [7.149, 0.548, 18.694], [7.404, 6.819, 22.96], [7.463, 8.528, 19.246], [7.402, 3.009, 21.432], [2.151, 7.138, 21.146], [9.307, 3.166, 17.364], [3.9, 8.257, 21.436], [9.322, 4.494, 18.86], [7.402, 9.627, 22.908], [0.4, 9.624, 22.903], [7.381, 3.572, 19.239], [2.151, 1.888, 21.145], [3.864, 0.256, 18.412], [0.406, 3.148, 19.317], [3.899, 6.818, 22.965], [5.426, 4.449, 18.881], [9.152, 1.891, 21.145], [0.102, 7.508, 15.361], [3.831, 3.254, 19.386], [2.101, 4.392, 18.741], [3.901, 3.008, 21.434], [4.193, 7.13, 17.417], [2.3, 7.971, 17.391], [9.091, 9.886, 18.765], [2.151, 5.668, 22.538], [5.651, 4.423, 20.951], [3.9, 1.568, 22.961], [3.902, 9.626, 22.91], [0.383, 1.738, 17.569], [7.4, 1.569, 22.958], [9.149, 9.668, 20.95], [0.411, 0.434, 19.12], [2.124, 9.646, 18.66], [9.152, 4.417, 20.948], [0.401, 1.566, 22.964], [3.697, 5.65, 18.654], [0.379, 7.059, 17.498], [3.985, 8.375, 19.318], [9.151, 5.671, 22.532], [3.508, 3.4, 15.059], [0.402, 8.254, 21.432], [2.153, 4.417, 20.953], [9.217, 8.598, 17.198], [6.131, 6.176, 18.122], [1.838, 10.254, 11.257], [0.224, 7.643, 11.657], [5.981, 4.256, 8.931], [5.963, 4.161, 13.38], [2.004, 2.964, 17.296], [9.046, 2.43, 14.923], [3.761, 1.756, 16.818], [7.546, 6.865, 15.333], [1.468, 5.384, 16.776], [1.397, 4.509, 13.43], [9.223, 6.201, 14.393], [7.388, 2.169, 17.447], [9.019, 0.286, 14.159], [10.451, 9.649, 15.454]]}, "structure_after_r2SCAN": {"cell_angstrom": [10.5, 10.5, 28.0], "elements": "O O O O Si O O Si O Si O Si O O O O O Si Si O O Si Si Si O Si O O O Si O O O Si Si O O O Si O Si O O Si O Si O O Si O O O O O Si O O O O O O Si O Si Si O O O Si O O Si O O Hf O O O O O Hf O Hf Hf O O O Hf Hf O Hf Hf O O Hf Hf O O O O O O O O O Hf O O Hf Hf O O O O O O O Hf O O O Hf Hf Hf O Hf Hf O O O Hf O O O Hf O O O Hf O Hf O Hf O O O Na Na Na O O In Na O O O In In O In", "tags": "1110101011001110101010100111111101010000011100000000000110011100111100011122121222121121222221111111221212212122121121211121112222122112211121221111111111111111", "positions_angstrom": [[2.181, 5.162, 11.138], [7.761, 8.46, 9.326], [-0.038, 3.515, 11.123], [5.884, 2.443, 5.307], [9.964, 2.076, 10.551], [0.564, 1.267, 5.222], [6.682, 1.896, 11.87], [8.22, 1.629, 8.108], [8.493, 6.032, 9.397], [2.825, 5.911, 9.891], [4.979, 0.571, 7.073], [3.121, 4.092, 7.49], [6.306, 9.676, 11.34], [0.442, 8.993, 9.827], [0.37, 9.436, 13.117], [8.508, 2.124, 5.068], [8.761, 9.022, 11.686], [9.2, 8.319, 5.685], [1.441, 8.339, 8.836], [8.0, 7.351, 5.079], [5.732, 1.004, 9.6], [5.835, 0.018, 8.326], [7.435, 8.571, 10.923], [1.862, 1.843, 8.585], [3.276, 1.653, 5.439], [4.188, 8.022, 8.799], [8.618, 2.126, 9.597], [3.438, 4.802, 8.877], [9.132, 5.897, 12.086], [1.347, 3.976, 11.922], [7.102, 4.43, 10.999], [1.627, 6.727, 9.209], [7.012, 6.582, 7.356], [7.985, 5.826, 10.996], [3.934, 6.487, 5.977], [2.948, 9.0, 9.088], [9.583, 1.3, 7.304], [5.411, 6.386, 5.283], [4.66, 1.943, 6.257], [0.157, 7.94, 5.035], [6.974, 6.236, 5.754], [9.773, 0.998, 11.724], [3.193, 1.883, 9.477], [6.125, 3.466, 11.91], [1.915, 0.639, 7.493], [9.534, 1.0, 5.701], [1.792, 3.168, 7.622], [2.84, 7.321, 5.118], [8.152, 7.243, 8.316], [7.395, 0.229, 7.919], [2.162, 9.77, 5.232], [4.149, 7.168, 7.419], [7.429, 4.682, 5.436], [3.195, 5.057, 6.202], [1.643, 8.293, 5.615], [4.248, 0.885, 11.672], [4.126, 6.922, 10.024], [9.048, 9.944, 5.434], [7.467, 2.858, 7.349], [6.948, 7.072, 11.29], [4.767, 3.375, 10.946], [5.814, 0.691, 11.206], [4.41, 3.12, 7.346], [1.981, 0.748, 5.848], [3.606, 2.24, 11.004], [0.652, 1.571, 9.576], [5.445, 9.004, 8.643], [2.274, 2.614, 11.785], [7.337, 3.072, 5.741], [9.196, 7.953, 7.288], [1.437, 8.235, 7.212], [9.515, 10.136, 12.633], [6.581, 2.081, 15.163], [-0.022, 5.033, 18.834], [1.61, -0.294, 22.261], [-0.142, 6.105, 22.685], [4.024, 5.282, 15.618], [1.614, 8.953, 20.677], [9.496, 3.83, 14.469], [5.111, 8.96, 20.673], [8.61, -0.293, 22.259], [5.111, 6.433, 20.874], [5.025, 9.081, 18.589], [5.11, -0.29, 22.258], [5.119, 7.925, 16.896], [0.082, 1.58, 15.159], [5.11, 1.183, 20.868], [4.779, 3.551, 15.102], [6.862, 7.547, 21.157], [6.861, 3.665, 22.63], [5.11, 4.96, 22.262], [-0.138, 2.292, 21.159], [3.362, 3.664, 22.634], [4.939, 2.667, 16.951], [6.935, 6.75, 16.956], [1.1, 3.355, 15.154], [1.0, 9.904, 16.62], [8.441, 5.4, 17.397], [-0.159, 7.75, 18.933], [8.755, -0.012, 16.758], [-0.139, 3.662, 22.63], [8.611, 6.428, 20.864], [6.657, -0.16, 18.355], [6.864, 6.107, 22.684], [6.927, 7.838, 18.971], [6.862, 2.297, 21.156], [1.611, 6.426, 20.871], [8.778, 2.531, 17.04], [3.36, 7.545, 21.161], [8.789, 3.836, 18.589], [6.861, 8.915, 22.632], [-0.141, 8.912, 22.628], [6.855, 2.868, 18.952], [1.611, 1.176, 20.869], [3.374, -0.393, 18.191], [-0.137, 2.482, 19.023], [3.359, 6.105, 22.689], [4.887, 3.773, 18.627], [8.612, 1.179, 20.869], [-0.292, 7.067, 15.139], [3.294, 2.587, 19.116], [1.592, 3.756, 18.516], [3.36, 2.296, 21.159], [3.633, 6.472, 17.165], [1.77, 7.366, 17.152], [8.582, 9.225, 18.523], [1.61, 4.956, 22.262], [5.11, 3.711, 20.675], [3.36, 0.856, 22.685], [3.362, 8.914, 22.634], [-0.083, 1.132, 17.32], [6.86, 0.857, 22.682], [8.608, 8.956, 20.674], [-0.113, -0.221, 18.856], [1.638, 9.017, 18.431], [8.612, 3.705, 20.673], [-0.139, 0.854, 22.688], [3.18, 5.003, 18.43], [-0.144, 6.443, 17.286], [3.466, 7.701, 19.045], [8.61, 4.958, 22.256], [3.074, 2.731, 14.727], [-0.138, 7.542, 21.156], [1.613, 3.704, 20.678], [8.695, 7.945, 16.97], [5.611, 5.471, 17.815], [1.726, 10.224, 11.404], [0.195, 7.522, 11.75], [5.921, 4.121, 8.961], [5.77, 3.987, 13.334], [1.545, 2.369, 17.043], [8.575, 2.01, 14.745], [3.197, 1.021, 16.48], [7.115, 6.318, 15.068], [0.981, 4.795, 16.546], [1.245, 4.438, 13.402], [8.874, 5.743, 14.232], [6.84, 1.511, 17.173], [8.62, -0.043, 13.928], [9.984, 9.177, 15.315]]}, "run_times": ["melt and quench of 2 cells with the learned potential PET-MAD, 64 runs (160 atoms): 1,886 to 6,805 s each on 4 vCPUs (AMD EPYC, Intel Xeon).", "r²SCAN relaxation, 128 runs (160 atoms): 115 to 591 s each on 16 vCPUs (AMD EPYC, Intel Xeon).", "HSE06 single point, 4 runs (160 atoms): 429 to 851 s each on 16 vCPUs (AMD EPYC, Intel Xeon)."]}